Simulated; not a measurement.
{"formula": "ZnSiAsP", "space_group": "Cc", "property": "point defect", "of": {"defect": "As on P's site"}, "method": {"name": "r²SCAN supercell at one k-point, searched from several starting structures in PBEsol, corrected for its size, and set against HSE06's band edges", "program": "VASP 6.6.1, with our DFT code for the band edges and the permittivity, and pydefect 0.10.1 for the correction"}, "notes": ["Charges from +2 to −2 were calculated, in a supercell of 48 atoms whose images lie 10.2 Å apart. There, at one mean-value k-point, away from Γ, VASP relaxed 13 defect structures with PBEsol, and then, with r²SCAN, the best at each charge that the defect held. A relaxation stops, often at its first step in the second functional, once it is predicted to gain under 4 meV more in the first or 8 meV in the second, and that gain is counted. One that runs out of steps may have up to 50 meV left. The size correction (after Kumagai and Oba) uses a static permittivity of 11.8 to 12.0 by axis.", "An electron that might trap itself beside it wasn't sought. Only the nearest neighbours are listed, so longer bonds may be left out.", "The remaining notes are on the crystal's structure and ground state.", "The gap in r²SCAN is typically 20 to 30% too narrow, by our tests."], "values": {"host_band_gap_eV": 1.81, "stable_charges": [0], "transition_levels": [], "formation_energy_with_fermi_level_at_valence_band_top_eV": {"0": 0.06}, "formation_energy_with_fermi_level_in_mid_gap_eV": 0.06, "growth_for_these_energies": {"favours_the_defect": "most", "chemical_potentials_from_elements_at_0_K_eV": {"As": 0.0, "P": -0.25}, "in_equilibrium_with": ["solid ZnSiAs₂ from the Materials Project", "solid ZnSiP₂ from the Materials Project"]}}, "structure": {"cell": {"a": 7.771, "b": 7.766, "c": 6.576, "beta": 125.75}, "sites": [["Zn", "4a", 0, 0.1338, 0], ["Si", "4a", 0.0137, 0.3803, 0.4998], ["As", "4a", 0.1403, 0.1307, 0.7499], ["P", "4a", 0.1256, 0.3842, 0.2502]], "relaxed_in": "r²SCAN", "starting_structure": "a calculated one from the Open Quantum Materials Database"}, "ground_state": {"method": "r²SCAN", "program": "our DFT code", "energy_above_hull_meV_per_atom": 4, "magnetic_order": "none"}, "notes_on_the_results": {"notes": ["Aligned by the mean electrostatic potential, HSE06's valence-band top lies 0.27 eV below r²SCAN's, and its conduction-band bottom 0.11 eV above r²SCAN's, whose gap is 1.43 eV with the supercell's settings. Unless it is said below, a deep level stays put while those edges move, so its depth changes by that edge's shift.", "The defect is neutral at every Fermi level, with no level in the gap.", "At a charge of 0, it has 2 Si at 2.35 Å and 2 Zn at 2.43 Å, where P had 2 Si at 2.26 Å and 2 Zn at 2.36 Å.", "These energies put the crystal 4 meV per atom above its competing phases of other formulas, which is within the functional's error, so it is taken as level with them, which narrows the chemical potentials' range or fixes them."], "on_the_method": {"known_error": "This sort of defect wasn't checked systematically, but donors' levels deeper than 0.1 eV were 0.4 eV from measured ones on average, and anion vacancies' 0.6 eV; formation energies were 0.5 eV off for Schottky and Frenkel pairs, nearly all in halides, and a like calculation of neutral oxygen vacancies was 0.8 eV off."}}, "run_times": {"this_property": ["Our DFT code, r²SCAN single point (8 atoms, 60 k-points): 10 s on 4 vCPUs (AMD EPYC).", "Our DFT code, HSE06 single point with band energies (8 atoms, 100 k-points, bands at 3 k-points): 83 s on 16 vCPUs (AMD EPYC).", "Our DFT code, r²SCAN single point with band energies (8 atoms, 128 k-points, bands at 4 k-points): 17 s on 4 vCPUs (AMD EPYC).", "Our DFT code, r²SCAN DFPT Γ-point phonons, permittivity and Born charges with their ground state (8 atoms, 128 k-points, 432-point k-mesh for the density and further k-points of its own for the field's response): 75 s on 16 vCPUs (AMD EPYC).", "pydefect, finite-size charge corrections, 11 runs: 2 s each on 4 vCPUs (AMD EPYC), summing to 22 s.", "Its runs, timed or not, include those on the perfect crystal, and any on an element, but not those behind its hull of competing phases."]}}